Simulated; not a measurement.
{"formula": "SrBiO3", "space_group": "C2/m", "property": "dielectric response", "method": {"name": "r²SCAN perturbation theory, at 0 K", "program": "dft", "known_error": "In our tests of r²SCAN on salts of Pb or Bi, without spin–orbit coupling, no electronic permittivity under 10 was compared with a measurement."}, "notes": ["The indices and the reflectance, at normal incidence, hold well below the gap and above the vibrations, and the polarisability is by Clausius and Mossotti's relation. A single permittivity is a mean over directions, and the single index and the reflectance follow from the mean electronic permittivity. The principal indices are listed lowest first, and the birefringence is their spread.", "Tensors have x along a and y in the plane of a and b, and a Born tensor is that of the atom at its site's listed position, with a row for each direction of the field. An element's sites are numbered in the structure's order.", "The listed frequencies are harmonic, at Γ and transverse, with each degenerate set given once. Stability away from Γ wasn't calculated."], "caution": "Some of these results are doubtful; see the notes after them.", "structure": {"cell": {"a": 10.366, "b": 6.044, "c": 6.062, "beta": 124.71}, "sites": [["Sr", "4i", 0.2475, 0, 0.7265], ["Bi", "2a", 0, 0, 0], ["Bi", "2d", 0, 0.5, 0.5], ["O", "4i", 0.264, 0, 0.1539], ["O", "8j", 0.0637, 0.2569, 0.3272]], "relaxed_in": "r²SCAN", "starting_structure": "a calculated one from the Alexandria database"}, "values": {"static_permittivity": null, "electronic_permittivity": 7.09, "ionic_permittivity": null, "refractive_index": 2.66, "principal_refractive_indices": [2.612, 2.627, 2.746], "birefringence": 0.134, "reflectance_below_the_gap": 0.206, "electronic_polarisability_Å3_per_formula_unit": 12.5, "static_permittivity_tensor": null, "electronic_permittivity_tensor": [[6.83, 0, 0.06], [0, 6.9, 0], [0.06, 0, 7.53]], "born_charges_e": [{"site": "Sr", "mean": 2.5, "tensor": [[2.41, 0, -0.04], [0, 2.5, 0], [-0.17, 0, 2.59]]}, {"site": "Bi1", "mean": 4.91, "tensor": [[4.73, 0, -0.52], [0, 4.7, 0], [0.65, 0, 5.29]]}, {"site": "Bi2", "mean": 5.74, "tensor": [[5.81, 0, 1.28], [0, 5.86, 0], [-1.31, 0, 5.54]]}, {"site": "O1", "mean": -2.67, "tensor": [[-3.03, 0, -1.23], [0, -1.66, 0], [-1.19, 0, -3.31]]}, {"site": "O2", "mean": -2.58, "tensor": [[-2.32, 0.88, 0.44], [0.83, -3.06, -0.94], [0.84, -0.82, -2.35]]}], "infrared_active_frequencies_cm-1": [37, 116, 135, 140, 144, 162, 186, 208, 247, 249, 270, 290, 416, 436, 466], "permittivity_that_each_adds": null, "other_optical_frequencies_cm-1": [67, 121, 132, 149, 169, 272, 322, 333, 363, 470, 500, 542], "highest_polar_longitudinal_frequency_cm-1": 562}, "ground_state": {"method": "r²SCAN", "program": "dft", "energy_above_hull_meV_per_atom": 19, "magnetic_order": "none"}, "notes_on_the_results": {"notes": ["The least direct gap is only 1.37 eV in r²SCAN, whose gaps are usually too narrow, and spin–orbit coupling is left out, so the electronic permittivity and the figures that follow from it may be far off.", "The static permittivity is too unsure to count as a result. It rests on a polar vibration so soft, at 37 cm⁻¹, that a small error in the forces would change it by more than a fifth. As calculated, the static permittivity would be 128 along b, and from 21.9 to 28.7 in the plane of a and c, with a mean of 59.6. The polar vibrations' mean frequency, weighted by what each adds and taken over inverse squares, is only roughly 44 cm⁻¹.", "The lowest optical vibration's kinetic energy is 54% O and 40% Sr, and the highest one's 100% O.", "The structure's symmetry forbids piezoelectricity.", "The remaining notes are on the crystal's structure and ground state.", "The crystal lies 19 meV per atom above another structure of this formula, a measured one (COD 1008815) in space group P2_1/c.", "At its size, the gap in r²SCAN is typically 20 to 40% too narrow, by our tests, and can be under half the real one."]}, "run_times": {"this_property": ["r²SCAN DFPT Γ-point phonons, permittivity and Born charges with their ground state (10 atoms, 144 k-points, 8×8×8 k-mesh for the density and further k-points of its own for the field's response): 91 s on 16 vCPUs (AMD EPYC).", "r²SCAN DFPT Γ-point phonons with their ground state (10 atoms, 576 k-points): 73 s on 16 vCPUs (AMD EPYC).", "Together these used 44 vCPU-minutes."]}}